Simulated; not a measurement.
{"formula": "YInGe", "space_group": "Cmcm", "property": "electric field gradients and quadrupole couplings", "method": {"name": "r²SCAN", "program": "dft", "known_error": "In our tests on 74 crystals, 83 quadrupole couplings of various elements lay typically 10% from the measured ones, and within 25% four times in five, though small ones can be far off."}, "notes": ["The gradients are for atoms at rest. Vzz is the tensor's principal value of largest size. A coupling is the size of eQVzz/h, for the isotope's tabulated quadrupole moment Q (Stone, IAEA, INDC(NDS)-0833, 2021).", "Spin–orbit coupling is left out, which can move the gradients at and beside In. In our tests it moved some heavy elements' by next to nothing, and Bi's in Bi₂Se₃ by over half."], "caution": "Some of these results are doubtful; see the notes after them.", "structure": {"cell": {"a": 4.347, "b": 10.574, "c": 6.001}, "sites": [["Y", "4c", 0, 0.3155, 0.25], ["In", "4a", 0, 0, 0], ["Ge", "4c", 0, 0.6229, 0.25]], "relaxed_in": "r²SCAN", "starting_structure": "a calculated one from the Alexandria database"}, "values": {"sites": {"Y": {"Vzz_1e21_V_per_m2": 1.36, "asymmetry": 0.89}, "In": {"Vzz_1e21_V_per_m2": -10.7, "asymmetry": 0.44, "Vzz_axis": "at 82° to its shortest bond (to Ge)", "isotope": "115In", "quadrupole_coupling_size_MHz": 199, "highest_NQR_line_MHz": 32.6}, "Ge": {"Vzz_1e21_V_per_m2": 7.59, "asymmetry": 0.21, "isotope": "73Ge", "quadrupole_coupling_size_MHz": 36.0, "highest_NQR_line_MHz": 5.98}}}, "ground_state": {"method": "r²SCAN", "program": "dft", "energy_above_hull_meV_per_atom": 62, "magnetic_order": "none"}, "notes_on_the_results": {"notes": ["By Löwdin's projections, In's p orbital along the axis of Vzz holds 0.84 electrons, and the two across it 0.61 each on average. These counts move charge from anions to cations, so they compare only between sites with like neighbours, and to about 0.03 electron. In our tests such counts followed large changes of a gradient, but not always those of about 10%.", "At Y and Ge, a coarser mesh of k-points may change the gradient by up to a quarter, or by 0.04 × 10²¹ V/m² where it is small.", "Where the asymmetry is near 1, Vzz's sign and axis say little."]}, "run_times": {"this_property": ["r²SCAN single point with electric field gradients, 2 runs (6 atoms): 8 s (1,536 k-points) and 18 s (2,880 k-points) on 16 vCPUs (AMD EPYC).", "r²SCAN single point (6 atoms, 600 k-points): 19 s on 4 vCPUs (AMD EPYC).", "Together these used 8.2 vCPU-minutes."]}}